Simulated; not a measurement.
{"formula": "CaLa2MgFe", "space_group": "P4/mmm", "property": "magnetic ground state among collinear orders", "method": {"name": "r²SCAN", "program": "dft", "known_error": "On metals of V to Ni other than oxides and halides in our tests, it told rightly whether a magnet has a net moment or is an antiferromagnet in 82 of 96, made strong magnets' net moments 14% too large on average, and gave moments to 13 of 22 that have no magnetic order. Its competing phases and elements may have used any of our builds. Put on one zero, their energies agreed within 0.13 meV per atom in nine of ten, but about one magnetic run in fifty ended in another state."}, "notes": ["The moments are spins alone, and a site's is that within a sphere whose radius is about 0.4 of its atom's shortest bond.", "r²SCAN puts the magnetic metals Cr, Fe and Co too low in energy beside many of their compounds, so one that has been made can seem unstable, most of all where that element is among its competing phases.", "Plain r²SCAN's moments in the antiferromagnetic metals that we tested were about right where the measured ones are large, but 1 to 2 μB too high where those are about 2 μB or less. Plain r²SCAN also gives moments, small or large, to many metals that have no magnetic order."], "caution": "Some of these results are doubtful; see the notes after them.", "structure": {"cell": {"a": 5.373, "c": 5.401}, "sites": [["Ca", "1a", 0, 0, 0], ["La", "2e", 0, 0.5, 0.5], ["Mg", "1c", 0.5, 0.5, 0], ["Fe", "1d", 0.5, 0.5, 0.5]], "relaxed_in": "r²SCAN", "starting_structure": "a calculated one from the Alexandria database"}, "values": {"magnetic_order": "antiferromagnetic", "kind_of_order_is_decided_in_this_method": true, "net_moment_μB_per_formula_unit": 0.0, "site_moments_μB": {"Fe": [1.68, -1.68]}, "list_of_orders": [{"order": "spins opposed in half of the Fe–Fe pairs at 5.29 Å and none at 5.51 Å", "energy_meV_per_magnetic_atom": -8.6}, {"order": "the ground state's order (spins opposed in all of the Fe–Fe pairs at 5.29 Å and all at 5.51 Å)", "energy_meV_per_magnetic_atom": -0.1}, {"order": "parallel spins", "energy_meV_per_magnetic_atom": 0}, {"order": "spins opposed in half of the Fe–Fe pairs at 5.29 Å and all at 5.51 Å", "energy_meV_per_magnetic_atom": 0.5}]}, "ground_state": {"method": "r²SCAN", "program": "dft", "energy_above_hull_meV_per_atom": 224}, "notes_on_the_results": {"notes": ["By their coarse meshes of k-points, the list's energies can be several meV off.", "Spins are opposed in all of the Fe–Fe pairs at 5.37 Å and in all at 5.40 Å. The spins form alternating (111) layers, 3.1 Å apart.", "This is the lowest state found from 11 collinear starts. The list's distances and energies, per Fe, are from rougher runs with fewer k-points, on the structure relaxed from parallel spins. With the two compared states relaxed and with the full k-points, this state lies 14.2 meV per Fe below parallel spins. The order that is lowest in the list ends 10.2 meV per Fe above this one. The list leaves out further states, from +20 up.", "This order ends lower than in the list, after a relaxation that strains the crystal by up to 2.0%."]}}